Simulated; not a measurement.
{"formula": "Ca2AlSbO6", "space_group": "P2_1/c", "property": "electronic permittivity and Born charges", "method": {"name": "HSE06 perturbation theory, with the ions held, on the structure from r²SCAN", "program": "dft", "known_error": "In our tests of HSE06 on 19 crystals without moments, the electronic permittivity was typically 2% from the measured one, and at worst 35% too low."}, "notes": ["The indices and the reflectance, at normal incidence, hold well below the gap and above the vibrations, and the polarisability is by Clausius and Mossotti's relation. A single permittivity is a mean over directions, and the single index and the reflectance follow from the mean electronic permittivity. The principal indices are listed lowest first, and the birefringence is their spread.", "Tensors have x along a and y in the plane of a and b, and a Born tensor is that of the atom at its site's listed position, with a row for each direction of the field. An element's sites are numbered in the structure's order.", "The structure's stability wasn't tested in HSE06.", "The values leave out spin–orbit coupling.", "The remaining notes are on the crystal's structure and ground state.", "The gap in r²SCAN is typically 20 to 30% too narrow, by our tests."], "structure": {"cell": {"a": 5.354, "b": 5.417, "c": 9.285, "beta": 125.07}, "sites": [["Ca", "4e", 0.2407, 0.0394, 0.7493], ["Al", "2a", 0, 0, 0], ["Sb", "2d", 0.5, 0, 0.5], ["O", "4e", 0.1662, 0.2148, 0.4601], ["O", "4e", 0.2464, 0.7075, 0.4603], ["O", "4e", 0.322, 0.0185, 0.2457]], "relaxed_in": "r²SCAN", "starting_structure": "a calculated one from the Alexandria database"}, "values": {"electronic_permittivity": 3.5, "refractive_index": 1.87, "principal_refractive_indices": [1.867, 1.87, 1.876], "birefringence": 0.009, "reflectance_below_the_gap": 0.092, "electronic_polarisability_Å3_per_formula_unit": 12.0, "electronic_permittivity_tensor": [[3.51, 0, 0.01], [0, 3.5, 0], [0.01, 0, 3.49]], "born_charges_e": [{"site": "Ca", "mean": 2.45, "tensor": [[2.48, 0.09, 0.05], [0.1, 2.43, 0.01], [-0.03, 0.06, 2.42]]}, {"site": "Al", "mean": 3.48, "tensor": [[3.47, 0.22, -0.31], [-0.18, 3.5, 0.02], [0.26, 0.09, 3.48]]}, {"site": "Sb", "mean": 4.49, "tensor": [[4.5, 0.07, 0.13], [-0.01, 4.48, -0.04], [-0.03, -0.01, 4.49]]}, {"site": "O1", "mean": -2.14, "tensor": [[-2.31, 0.5, 0.03], [0.49, -2.32, -0.02], [-0.02, -0.04, -1.8]]}, {"site": "O2", "mean": -2.14, "tensor": [[-2.28, -0.49, -0.02], [-0.53, -2.36, -0.07], [-0.06, -0.05, -1.79]]}, {"site": "O3", "mean": -2.15, "tensor": [[-1.88, 0.06, 0.04], [0.07, -1.74, 0.02], [0, 0.01, -2.82]]}]}, "ground_state": {"method": "r²SCAN", "program": "dft", "energy_above_hull_meV_per_atom": 0, "magnetic_order": "none"}, "run_times": {"this_property": ["HSE06 single point (20 atoms, 12 k-points): 11 s on 16 vCPUs (AMD EPYC).", "HSE06 DFPT permittivity and Born charges with their ground state (20 atoms, 12 k-points, further k-points of its own for the field's response): 47 s on 16 vCPUs (AMD EPYC).", "Together these used 15 vCPU-minutes."]}}